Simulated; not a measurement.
{"formula": "Na2Gd2Ti3O10", "space_group": "I4/mmm", "property": "electric field gradients and quadrupole couplings", "method": {"name": "r²SCAN", "program": "dft", "known_error": "In our tests on 74 crystals, none a known magnet or with a U, 83 quadrupole couplings lay typically 10% from the measured ones, but small ones can be far off, and in four salts with nearly degenerate d orbitals Fe's Mössbauer splittings were mostly 1.6 to 3 times too large."}, "notes": ["The gradients are for atoms at rest. Vzz is the tensor's principal value of largest size. A coupling is the size of eQVzz/h, for the isotope's tabulated quadrupole moment Q (Stone, IAEA, INDC(NDS)-0833, 2021). A site's number counts its element's sites in the structure's order.", "Spin–orbit coupling is left out, which can move the gradients at and beside Gd. In our tests it moved some heavy elements' by next to nothing, and Bi's in Bi₂Se₃ by over half.", "The gradient at Gd is less sure than the known error says: in our tests on three metals, Gd's was 0.4 to 1.6 times the measured one.", "The gradients are those of the magnetic state, whose order, uneven filling of the orbitals or slight distortion can give a site a gradient or an asymmetry that the structure's symmetry forbids. Where it makes a site's atoms differ, the largest is given. An NQR line leaves out the hyperfine field of that order, which would split it.", "The remaining notes are on the crystal's structure and ground state.", "The gap in r²SCAN is typically 20 to 30% too narrow, by our tests.", "r²SCAN can choose the wrong magnetic order, or give one to a crystal that really has none."], "values": {"sites": {"Na": {"Vzz_1e21_V_per_m2": -0.61, "asymmetry": 0.0, "Vzz_axis": "along c (towards a neighbouring O)", "isotope": "23Na", "quadrupole_coupling_size_MHz": 1.54, "highest_NQR_line_MHz": 0.768}, "Gd": {"Vzz_1e21_V_per_m2": 4.06, "asymmetry": 0.0, "isotope": "155Gd", "quadrupole_coupling_size_MHz": 125, "highest_NQR_line_MHz": 62.3}, "Ti1": {"Vzz_1e21_V_per_m2": -0.41, "asymmetry": 0.0, "isotope": "49Ti", "quadrupole_coupling_size_MHz": 2.42, "highest_NQR_line_MHz": 0.519}, "Ti2": {"Vzz_1e21_V_per_m2": -2.1, "asymmetry": 0.0, "isotope": "49Ti", "quadrupole_coupling_size_MHz": 12.6, "highest_NQR_line_MHz": 2.69}, "O1": {"Vzz_1e21_V_per_m2": -0.98, "asymmetry": 0.2, "isotope": "17O", "quadrupole_coupling_size_MHz": 0.605, "highest_NQR_line_MHz": 0.18}, "O2": {"Vzz_1e21_V_per_m2": -1.45, "asymmetry": 0.0, "isotope": "17O", "quadrupole_coupling_size_MHz": 0.896, "highest_NQR_line_MHz": 0.269}, "O3": {"Vzz_1e21_V_per_m2": -2.88, "asymmetry": 0.0, "isotope": "17O", "quadrupole_coupling_size_MHz": 1.78, "highest_NQR_line_MHz": 0.534}, "O4": {"Vzz_1e21_V_per_m2": -1.67, "asymmetry": 0.29, "isotope": "17O", "quadrupole_coupling_size_MHz": 1.03, "highest_NQR_line_MHz": 0.305}}}, "structure": {"cell": {"a": 3.796, "c": 28.355}, "sites": [["Na", "4e", 0, 0, 0.2878], ["Gd", "4e", 0, 0, 0.4245], ["Ti", "2a", 0, 0, 0], ["Ti", "4e", 0, 0, 0.146], ["O", "4c", 0, 0.5, 0], ["O", "4e", 0, 0, 0.0675], ["O", "4e", 0, 0, 0.2077], ["O", "8g", 0, 0.5, 0.1306]], "relaxed_in": "r²SCAN", "starting_structure": "a calculated one from the Materials Project"}, "ground_state": {"method": "r²SCAN", "program": "dft", "energy_above_hull_meV_per_atom": 77, "magnetic_order": "antiferromagnetic"}, "run_times": {"this_property": ["r²SCAN single point with electric field gradients (34 atoms, 100 k-points, spin-polarised): 41 s on 16 vCPUs (AMD EPYC)."]}}